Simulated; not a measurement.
{"formula": "CaGa2VO6", "space_group": "C2/c", "property": "relaxed structure and formation energy", "method": {"name": "r²SCAN+U (U = 1 eV on V)", "program": "dft", "known_error": "On oxides and halides with a U in our tests, it missed measured formation enthalpies by 0.03 eV per atom and volumes by 1% on average. Its competing phases and elements may have used any of our builds. Put on one zero, their energies agreed within 0.13 meV per atom in nine of ten, but about one magnetic run in fifty ended in another state."}, "notes": ["A learned potential took the relaxation's first steps, and DFT finished it. No distortion of lower symmetry was looked for, except any that an order of spins or orbitals brings, so the crystal may be unstable against one.", "The hull is built from a list of measured and predicted phases of these elements, in the same method. Most of those were relaxed by a learned potential and then loosely by DFT, which in a few left the potential's cell as it was.", "The energies of the metals with a U, and of O₂, F₂ and Cl₂, each have a shift that is fitted to measured formation enthalpies.", "A label such as O1 counts that element's sites, in the structure's order.", "Our list of phases has no other structure of this formula, so none was compared.", "Its gap is called direct or indirect in the zone of the magnetic cell, which is twice as large as the crystal's primitive cell and folds its bands.", "In our tests on six oxides and oxyhalides of Ti or V with one d electron, the gap in r²SCAN with a U was 0.1 to 0.7 eV too narrow in three, but about 0.8 too wide in the three whose measured gaps are only 0.1 to 0.2 eV.", "r²SCAN+U can choose the wrong magnetic order, or give one to a crystal that really has none.", "A U can give moments to a compound with one d electron that really has none, as it does the metal SrVO₃, and VO₂, whose ions really pair."], "caution": "Some of these results are doubtful; see the notes after them.", "values": {"formation_energy_eV_per_atom": -2.472, "energy_above_hull_meV_per_atom": 89, "band_gap_eV": 1.65, "gap_is_direct": true, "least_direct_gap_eV": 1.65, "density_g_per_cm3": 4.16, "volume_Å3_per_atom": 13.02, "magnetic_order": "antiferromagnetic", "kind_of_order_is_decided_in_this_method": false, "net_moment_μB_per_formula_unit": 0.0, "dimensions_of_bonding": 3, "is_polar": false, "nearest_neighbours_Å": {"V–O": 1.77, "Ga–O": 1.87, "Ca–O": 2.37}, "neighbours": {"Ca": "8 O (6 at 2.37 to 2.43 and 2 at 3.10 Å)", "Ga": "5 O at 1.87 to 2.07 Å [GaO₅ trigonal bipyramid]", "V": "4 O (2 at 1.77 and 2 at 1.82 Å) [VO₄, with angles of 95, 97, 112 and 137°]", "O1": "1 V at 1.77 Å, 1 Ga at 1.90 Å (V–O–Ga 131°) and 1 Ca at 2.43 Å", "O2": "3 Ga (2 at 1.87 and 1 at 2.07 Å) and 1 Ca at 3.10 Å", "O3": "1 V at 1.82 Å, 1 Ga at 1.93 Å (V–O–Ga 127°) and 2 Ca at 2.37 and 2.40 Å"}, "shortest_distances_of_other_pairs_Å": {"Ga–Ga": 2.92, "Ca–V": 3.16, "Ga–V": 3.34, "Ca–Ga": 3.59, "Ca–Ca": 3.71}, "lowest_mixture_of_other_formulas": [{"formula": "Ga2O3", "space_group": "C2/m", "share_of_atoms": 0.5, "formation_energy_eV_per_atom": -2.176, "structure_is_from": "the Materials Project"}, {"formula": "CaVO3", "space_group": "P2_1/c", "share_of_atoms": 0.5, "formation_energy_eV_per_atom": -2.946, "structure_is_from": "the Materials Project"}], "energy_above_that_mixture_meV_per_atom": 89}, "structure": {"cell": {"a": 8.958, "b": 10.802, "c": 5.975, "beta": 115.71}, "sites": [["Ca", "4e", 0, 0.1016, 0.25], ["Ga", "8f", 0.1342, 0.4226, 0.1726], ["V", "4e", 0, 0.8031, 0.25], ["O", "8f", 0.1016, 0.2571, 0.0553], ["O", "8f", 0.1206, 0.4402, 0.4748], ["O", "8f", 0.1272, 0.0826, 0.6885]], "relaxed_in": "r²SCAN+U (U = 1 eV on V)", "before_relaxation": {"source": "a calculated one from the Alexandria database", "space_group": "C2/c", "cell": {"a": 9.102, "b": 10.947, "c": 6.049, "beta": 115.59}, "sites": [["Ca", "4e", 0, 0.1014, 0.25], ["Ga", "8f", 0.1343, 0.4228, 0.1728], ["V", "4e", 0, 0.803, 0.25], ["O", "8f", 0.1012, 0.257, 0.0577], ["O", "8f", 0.1203, 0.4404, 0.4745], ["O", "8f", 0.1273, 0.0819, 0.6878]]}}, "notes_on_the_results": {"notes": ["The lowest orders that were compared lie within 1 meV per magnetic atom of each other, so in this method the crystal would order only below about 10 K, if at all, unless other pairs of spins couple more strongly.", "Through its 8 O, Ca shares edges with 2 Ca, 4 Ga and 3 V, and corners with 4 Ga. Through its 5 O, Ga shares edges with 2 Ca and 2 Ga, and corners with 2 Ca, 2 Ga (Ga–O–Ga 133°) and 2 V. Through its 4 O, V shares edges with 3 Ca, and corners with 4 Ga.", "The formation energy is relative to fcc Ca, α-Ga, V's fitted energy and O₂'s fitted energy.", "The magnetic order is undecided, since the lowest states are too close to rank with confidence.", "The gap depends on the order: in r²SCAN+U and on the same k-points, another state, with a net moment of 1.0 μB per formula unit, has a gap that is 0.16 eV narrower.", "Occupations of the d shells' natural orbitals, out of 1 for each spin, with U = 1 eV on V: V, majority 0.99, 0.32, 0.30, 0.26, 0.25 and minority 0.28, 0.27, 0.24, 0.22, 0.12.", "The electrons with a U may settle in several states, and this is the lowest that a search found in this cell."]}, "run_times": {"relaxation_and_ground_state": ["The learned potential PET-OMat, first guess at the structure, which DFT may not use (20 atoms): 12 s on 4 vCPUs (AMD EPYC).", "r²SCAN+U single point, 9 runs (20 atoms): from 12 s (36 k-points, light settings) to 28 s (36 k-points, spin-polarised, light settings) on 4 vCPUs (AMD EPYC), summing to 3.3 min.", "r²SCAN+U single point, 13 runs (spin-polarised): from 10 s (40 atoms, 20 k-points, light settings) to 36 s (40 atoms, 80 k-points) on 16 vCPUs (AMD EPYC), summing to 3.5 min.", "r²SCAN+U search for the lowest filling of the orbitals, 2 runs (spin-polarised, light settings): 15 s (20 atoms, 12 k-points) and 38 s (40 atoms, 6 k-points) on 4 vCPUs (AMD EPYC).", "r²SCAN+U relaxation (20 atoms, 36 k-points, spin-polarised, 6 steps): 17 s on 16 vCPUs (AMD EPYC).", "r²SCAN+U single point with band energies, 2 runs (40 atoms, 80 k-points, spin-polarised): 35 s (bands at 11 k-points) and 78 s (bands at 58 k-points) on 16 vCPUs.", "Together these used 1.8 vCPU-hours."]}}